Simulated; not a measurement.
{"formula": "Rb2MoCl2F4", "space_group": "C2/m", "property": "altermagnetism and spin splitting", "method": {"name": "r²SCAN+U (U = 2.7 eV on Mo)", "program": "dft", "known_error": "Its classing of a given order agreed with a second analysis for all 137 antiferromagnets in our tests, so it is as sure as the calculated order and structure."}, "notes": ["These values belong to the calculated collinear order, which may well not be the real one, and another order would have others.", "The remaining notes are on the crystal's structure and ground state.", "The gap in r²SCAN+U may be too narrow, but a U on Mo or W can also open a gap in a crystal that is really a metal.", "r²SCAN+U can choose the wrong magnetic order, or give one to a crystal that really has none."], "caution": "The crystal's structure or ground state is in some doubt; see the notes after the results.", "values": {"is_altermagnet": false, "largest_spin_moment_within_a_sphere_μB": 1.07}, "structure": {"cell": {"a": 12.188, "b": 6.234, "c": 5.16, "beta": 93.24}, "sites": [["Rb", "4i", 0.3597, 0, 0.3432], ["Mo", "2a", 0, 0, 0], ["Cl", "4i", 0.1828, 0, 0.8226], ["F", "8j", 0.0487, 0.2255, 0.2389]], "relaxed_in": "r²SCAN+U (U = 2.7 eV on Mo)", "starting_structure": "a calculated one, made by putting other elements into a structure from the Materials Project or the Crystallography Open Database and relaxing it with the learned potential PET-OMat"}, "ground_state": {"method": "r²SCAN+U", "program": "dft", "energy_above_hull_meV_per_atom": 0, "magnetic_order": "antiferromagnetic", "kind_of_order_is_decided_in_this_method": false}, "notes_on_the_results": {"notes": ["In the calculated order, spins are parallel out to 6.23 Å, and opposed in all of the Mo–Mo pairs at 6.85 Å and in none at 8.09 Å. The real crystal's pattern can be another.", "It isn't an altermagnet, since a translation takes one spin's atoms to the other's, which makes the two spins' bands the same at every k-point. None of the orders that were searched is one.", "The remaining notes are on the crystal's structure and ground state.", "The magnetic order is undecided, since the lowest states are too close to rank with confidence.", "The gap depends on the order: in r²SCAN+U and on the same k-points, another state, with a net moment of 2.0 μB per formula unit, has a gap that is 0.12 eV narrower."]}}